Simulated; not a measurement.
{"material": "amorphous Bi₄₄Ba₄₀Pb₁₆ oxide", "family": "optical oxide films and glasses", "design": {"base": "Bi", "second": "Ba", "second_percent": 40, "third": "Pb", "third_percent": 16, "fourth": null, "fourth_percent": 0}, "nominal_atomic_percent": {"Ba": 18.02, "Bi": 19.82, "O": 54.95, "Pb": 7.21}, "method": "One cell of this glass, which learned potentials quenched from the melt and DFT then relaxed. One cell's values scatter about the glass's. Springs kept the hot anions from pairing. So fast a quench leaves more disorder than a real glass has, and the composition may really crystallise or unmix. VASP then calculated the cells in r²SCAN+rVV10 at one k-point, without spin. A cell counts as relaxed if no force is over 0.15 eV/Å. A learned potential proposes how the ions follow a strain or a field, and directions in which it slides are pinned. That can leave one cell's modulus a fifth too high. The moduli are Voigt's averages, an upper bound. Neighbours are counted within 1.32 times the cation's usual distance to its three nearest anions, and their means are over the cations. The mean bond length averages each kind of bond's median. The formation energy is from the elements' crystals and molecules, whose runs had their own cutoff and k-meshes, with no correction. The electrons' responses are plain r²SCAN's. ε∞ and the Born charges are from our DFT code, by perturbation theory on a 3×3×3 mesh, and the ions' part of κ from its r²SCAN+rVV10 forces at one k-point. For the charges and the ions' part, our DFT code first relaxed each cell's atoms and volume again, in r²SCAN+rVV10. ε∞, the other values and any relaxed structure shown are of the cells as VASP had relaxed them. The spectrum is VASP's, of independent electrons on a 2×2×2 mesh, with the empty bands raised by HSE06's shift. Tauc's line is fitted where α is 30,000 to 200,000 per cm, and no gap is given where it ends well below the cells' lowest transitions. The index is at 633 nm, from our DFT code's ε∞, with that spectrum's dispersion.", "check_against_measurements": {"summary": "Against measurements on dense films and bulk glasses of oxides and oxynitrides, this method's mean error, and its root-mean-square error in a change, were: density 1% low and 5% (45 cases); Young's modulus 18% low and 21% (29 cases); index 1% high and 3% (34 cases); dielectric constant κ 3% low and 37% (76 cases); Tauc gap 13% low and 23% (31 cases, and 1 with no value). Over amorphous materials of all sorts, they were 1% high and 2% for 50 bond lengths, and 1% high and 13% for 53 coordination numbers. No formation energy or thermal conductivity was compared. Those cases had ε∞, the Born charges and the forces from VASP, so the index and κ with our DFT code's haven't been compared with measurements.", "properties": {"density": {"bar": "met", "least_change_taken_as_resolved": "12%"}, "Young's modulus": {"bar": "missed, with an error in a change of 21% (23% among films), against a bar of 11% and 64% for predicting no change", "least_change_taken_as_resolved": "26%"}, "refractive index": {"bar": "missed, with an error in a change of 4.1% among films, against a bar of 3.5% and 19% for predicting no change", "least_change_taken_as_resolved": "7%"}, "dielectric constant κ": {"bar": "missed, with an error in a change of 37% (45% among films), against a bar of 15% and 90% for predicting no change", "least_change_taken_as_resolved": "57%"}, "Tauc gap": {"bar": "missed, with an error in a change of 23%, against a bar of 9% and 39% for predicting no change", "least_change_taken_as_resolved": "26%"}, "mean bond length": {"bar": "missed, with an error in a change of 2.7% among films, against a bar of 2% and 22% for predicting no change", "least_change_taken_as_resolved": "4%"}, "mean coordination number": {"bar": "missed, with an error in a change of 13% (15% among films), against a bar of 10% and 69% for predicting no change", "least_change_taken_as_resolved": "17%"}}}, "atoms_in_the_cell": {"Ba": 18, "Bi": 20, "O": 56, "Pb": 8}, "density_g_per_cm3": 6.953, "youngs_modulus_gpa": null, "mean_coordination": 4.761, "mean_bond_length_angstrom": 2.468, "formation_energy_ev_per_atom": -1.875, "static_dielectric_constant": 16.529, "refractive_index": 2.173, "tauc_gap_ev": 2.951, "bulk_modulus_gpa": null, "shear_modulus_gpa": null, "electronic_dielectric_constant": 4.368, "hse06_gap_between_levels_at_gamma_ev": 3.077, "failures": [], "structure_from_the_learned_potential": {"cubic_cell_side_angstrom": 13.314, "positions_angstrom": {"Ba": [[5.749, 11.409, 2.758], [7.058, 9.515, 11.949], [4.234, 6.849, 12.809], [2.262, 12.12, 7.105], [7.493, 7.196, 8.96], [9.146, 0.981, 5.213], [7.946, 2.701, 8.716], [3.452, 1.184, 4.535], [8.538, 10.214, 5.407], [6.178, 4.33, 5.297], [6.389, 7.82, 2.499], [12.287, 11.018, 5.345], [12.636, 5.121, 0.309], [4.126, 0.15, 10.228], [9.108, 12.225, 8.835], [10.24, 8.211, 1.743], [3.74, 3.819, 1.816], [12.87, 5.088, 9.125]], "Bi": [[2.12, 11.304, 3.58], [0.166, 11.247, 9.901], [9.687, 5.664, 6.805], [2.439, 3.693, 10.999], [6.915, 2.142, 2.21], [0.983, 8.474, 6.703], [10.611, 7.482, 11.514], [3.798, 10.668, 12.931], [9.32, 12.045, 2.393], [4.438, 9.28, 5.449], [0.789, 3.455, 5.991], [0.996, 8.057, 11.727], [3.243, 6.615, 3.859], [6.101, 0.103, 6.992], [8.249, 5.48, 0.208], [10.596, 8.906, 8.241], [9.867, 4.11, 3.039], [2.721, 0.434, 0.705], [0.746, 8.321, 2.013], [0.019, 1.283, 2.643]], "O": [[2.017, 1.882, 2.119], [6.889, 1.991, 6.505], [5.641, 7.798, 10.574], [10.472, 1.891, 2.952], [12.246, 12.969, 9.71], [8.824, 9.348, 9.43], [7.525, 7.481, 0.125], [10.369, 10.655, 7.216], [12.48, 9.81, 2.585], [12.962, 5.185, 6.39], [0.799, 9.66, 0.289], [4.903, 6.771, 5.126], [12.232, 8.447, 6.282], [6.6, 0.377, 8.994], [6.243, 9.592, 4.567], [7.672, 13.113, 3.134], [8.434, 10.172, 2.587], [5.248, 9.576, 0.654], [6.332, 3.83, 0.905], [12.61, 2.352, 0.909], [2.385, 6.839, 10.507], [12.517, 6.886, 2.098], [2.603, 3.729, 5.01], [10.282, 5.628, 8.74], [10.187, 12.013, 4.256], [9.258, 7.772, 6.921], [12.53, 6.584, 11.331], [3.903, 11.382, 4.827], [1.447, 6.9, 0.087], [1.893, 1.814, 11.765], [0.439, 12.843, 1.623], [10.291, 6.227, 13.164], [5.34, 2.53, 3.461], [3.622, 1.063, 7.331], [2.002, 12.146, 9.742], [0.189, 10.625, 7.936], [12.429, 2.697, 10.119], [8.604, 5.865, 2.27], [9.915, 1.332, 8.088], [5.16, 11.357, 11.564], [3.857, 4.193, 12.486], [10.969, 9.057, 12.753], [1.258, 12.868, 4.682], [4.604, 1.484, 0.44], [9.806, 3.741, 0.982], [8.066, 3.262, 3.708], [1.506, 10.105, 5.564], [3.97, 2.817, 9.937], [3.154, 9.071, 11.752], [3.61, 8.735, 3.611], [4.399, 6.288, 2.079], [7.92, 12.39, 6.605], [7.753, 5.072, 7.314], [1.595, 3.588, 7.914], [3.506, 12.708, 2.398], [1.032, 7.366, 4.864]], "Pb": [[5.634, 2.831, 12.342], [12.475, 11.041, 0.701], [3.791, 3.185, 7.713], [12.296, 6.679, 4.779], [3.754, 8.41, 9.69], [13.028, 1.21, 11.631], [12.083, 1.404, 8.306], [10.489, 1.673, 0.774]]}}, "structure_relaxed_by_dft": {"cubic_cell_side_angstrom": 13.003, "positions_angstrom": {"Ba": [[5.654, 11.448, 2.724], [7.153, 9.024, 11.471], [4.261, 7.1, 12.828], [1.775, 12.679, 6.945], [6.354, 7.182, 7.841], [9.149, 0.779, 5.08], [7.95, 2.731, 8.577], [3.383, 1.191, 4.309], [8.348, 9.818, 5.382], [6.032, 4.003, 4.941], [6.182, 7.879, 2.873], [12.121, 10.509, 5.667], [12.52, 4.724, 0.22], [4.272, 12.992, 9.948], [8.888, 11.867, 8.709], [9.933, 7.864, 1.423], [3.713, 3.906, 1.799], [12.701, 5.018, 8.599]], "Bi": [[1.773, 11.27, 3.144], [0.033, 11.354, 9.694], [9.139, 5.285, 6.266], [2.512, 4.441, 10.917], [6.991, 1.935, 1.992], [1.225, 8.283, 7.509], [9.974, 6.441, 11.063], [3.548, 10.599, 12.676], [9.452, 11.461, 2.366], [4.037, 9.84, 5.639], [1.292, 3.671, 5.537], [0.766, 7.711, 11.18], [3.294, 6.653, 4.443], [6.057, 0.099, 6.793], [7.705, 5.154, 0.361], [10.023, 8.357, 8.32], [9.739, 3.993, 2.797], [2.493, 0.784, 0.552], [0.607, 7.99, 2.28], [12.777, 1.22, 2.77]], "O": [[1.918, 2.029, 2.14], [6.897, 1.957, 6.339], [5.4, 7.574, 10.281], [10.603, 0.788, 2.495], [12.361, 12.425, 7.983], [8.063, 8.97, 8.941], [6.962, 7.132, 0.428], [10.217, 10.133, 7.329], [12.071, 9.414, 1.819], [0.671, 5.59, 5.962], [1.704, 10.13, 0.944], [5.212, 6.679, 5.306], [12.189, 7.867, 6.966], [6.585, 0.334, 8.833], [5.923, 9.919, 4.701], [7.844, 12.751, 2.884], [8.249, 9.673, 2.636], [4.946, 9.588, 0.826], [6.25, 3.962, 1.51], [12.11, 2.09, 0.323], [1.529, 6.865, 9.463], [12.214, 6.412, 2.191], [3.235, 3.956, 4.754], [10.26, 4.634, 7.832], [10.149, 11.386, 4.304], [8.979, 7.371, 6.66], [12.054, 6.172, 10.922], [3.487, 11.658, 4.717], [1.725, 6.062, 12.293], [1.494, 3.058, 12.127], [0.386, 12.524, 1.661], [10.011, 5.631, 12.989], [5.429, 1.884, 3.349], [3.879, 1.099, 7.349], [1.977, 11.993, 9.493], [0.314, 9.319, 9.171], [12.079, 2.65, 9.795], [8.487, 5.629, 2.378], [9.713, 1.159, 7.897], [5.011, 10.623, 10.892], [4.179, 4.543, 12.226], [9.817, 8.354, 11.816], [0.778, 12.953, 4.331], [4.473, 1.553, 0.216], [9.174, 3.109, 1.002], [8.168, 2.885, 3.641], [1.554, 10.204, 6.569], [3.892, 2.613, 10.145], [2.815, 8.909, 11.529], [3.366, 8.808, 3.951], [4.026, 6.324, 2.505], [7.911, 12.04, 6.456], [7.316, 4.895, 7.21], [1.778, 3.363, 7.545], [3.246, 12.467, 2.116], [0.185, 8.337, 4.315]], "Pb": [[5.471, 2.85, 11.74], [12.728, 10.823, 0.3], [3.99, 3.167, 7.929], [11.969, 6.704, 5.045], [3.988, 9.105, 9.631], [0.08, 1.51, 11.335], [11.753, 1.683, 7.801], [10.14, 1.21, 0.373]]}}, "notes_on_the_results": {"why_null": "Values of youngs_modulus_gpa, bulk_modulus_gpa and shear_modulus_gpa that aren't known to be sound are left out."}, "run_times": ["r²SCAN response to a field in our DFT code, 8 runs (100 to 102 atoms): 50 to 63 s each on one H100.", "r²SCAN+rVV10 relaxation in our DFT code, 4 runs (100 to 102 atoms): 76 to 334 s each on 8 vCPUs (AMD EPYC, Intel Xeon).", "r²SCAN+rVV10 force constants in our DFT code, along moves proposed by the learned potential PET-MAD-S 1.6, 4 runs (100 to 102 atoms): 207 to 830 s each on 8 vCPUs (AMD EPYC, Intel Xeon)."]}